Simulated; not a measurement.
{"formula": "Ba2Ir2In3", "space_group": "C2/m", "property": "relaxed structure and formation energy", "method": {"name": "r²SCAN", "program": "our DFT code", "known_error": "On alloys and other crystals with few anions or none in our tests, it missed measured formation enthalpies by 0.05 eV per atom and volumes by 1.5% on average. Its competing phases and elements may have used any of our builds. Put on one zero, their energies agreed within 0.13 meV per atom in nine of ten, but about one magnetic run in fifty ended in another state."}, "notes": ["A learned potential took the relaxation's first steps, and DFT finished it. No distortion of lower symmetry was looked for, except any that an order of spins or orbitals brings, so the crystal may be unstable against one.", "The values with spin–orbit coupling rest on a further run, with no atom moved. All the others leave it out. In our tests on six compounds, our DFT code and VASP differed by 0.01 eV per atom on average in the coupling's effect on the formation energy.", "The hull is built from a list of measured and predicted phases of these elements, in the same method. Most of those were relaxed by a learned potential and then loosely by DFT, which in a few left the potential's cell as it was.", "In our tests the cohesive energies of 22 transition metals missed by 0.4 eV per atom on average, and a compound carries its elements' errors in proportion.", "The states at the Fermi level are averaged over about 0.1 eV.", "A label such as In1 counts that element's sites, in the structure's order.", "The formation energy is relative to bcc Ba, fcc Ir and tetragonal In.", "Our list of phases has no other structure of this formula, so none was compared."], "structure": {"cell": {"a": 11.623, "b": 4.411, "c": 8.17, "beta": 118.61}, "sites": [["Ba", "4i", 0.3578, 0, 0.2308], ["Ir", "4i", 0.3807, 0, 0.7938], ["In", "2a", 0, 0, 0], ["In", "4i", 0.149, 0, 0.44]], "relaxed_in": "r²SCAN", "before_relaxation": {"source": "a calculated one from the Alexandria database", "space_group": "C2/m", "cell": {"a": 11.752, "b": 4.404, "c": 8.257, "beta": 118.21}, "sites": [["Ba", "4i", 0.3568, 0, 0.2296], ["Ir", "4i", 0.3768, 0, 0.792], ["In", "2a", 0, 0, 0], ["In", "4i", 0.1467, 0, 0.4397]]}}, "values": {"formation_energy_eV_per_atom": -0.443, "energy_above_hull_meV_per_atom": 63, "cohesive_energy_eV_per_atom": 4.09, "band_gap_eV": 0.0, "states_at_fermi_level_per_eV_per_atom": 0.4, "unenhanced_sommerfeld_coefficient_mJ_per_K2_per_mol_of_atoms": 0.95, "density_g_per_cm3": 9.06, "volume_Å3_per_atom": 26.27, "magnetic_order": "none", "formation_energy_with_spin_orbit_eV_per_atom": -0.432, "band_gap_with_spin_orbit_eV": 0.0, "states_at_fermi_level_with_spin_orbit_per_eV_per_atom": 0.45, "dimensions_of_bonding": 3, "is_polar": false, "nearest_neighbours_Å": {"Ir–In": 2.72, "Ba–Ir": 3.14}, "neighbours": {"Ba": "4 Ir (1 at 3.14, 2 at 3.47 and 1 at 3.71 Å), 8 In at 3.51 to 3.76 Å and 3 Ba at 4.04 Å", "Ir": "5 In (2 at 2.72, 2 at 2.83 and 1 at 2.86 Å), 4 Ba (1 at 3.14, 2 at 3.47 and 1 at 3.71 Å) and 1 Ir at 3.18 Å", "In1": "4 Ir at 2.72 Å, 2 In at 3.16 Å and 6 Ba (2 at 3.65 and 4 at 3.76 Å) [icosahedron]", "In2": "3 Ir (2 at 2.83 and 1 at 2.86 Å), 3 In (2 at 3.02 and 1 at 3.16 Å) and 5 Ba (2 at 3.51, 1 at 3.58 and 2 at 3.70 Å)"}, "lowest_mixture_of_other_formulas": [{"formula": "BaIrIn2", "space_group": "Cmcm", "share_of_atoms": 0.571, "formation_energy_eV_per_atom": -0.503, "structure_is_from": "the Materials Project"}, {"formula": "BaIn2", "space_group": "Imma", "share_of_atoms": 0.214, "formation_energy_eV_per_atom": -0.655, "structure_is_from": "the Materials Project"}, {"formula": "BaIr2", "space_group": "P4_332", "share_of_atoms": 0.214, "formation_energy_eV_per_atom": -0.362, "structure_is_by_analogy": true}], "energy_above_that_mixture_meV_per_atom": 63}, "notes_on_the_results": {"notes": ["The relaxed crystal is itself among the listed phases, one from Alexandria.", "No lower state came from starting with parallel or opposed spins."]}, "run_times": {"relaxation_and_ground_state": ["The learned potential PET-MAD, first guess at the structure, which DFT may not use (7 atoms): 15 s on 4 vCPUs (AMD EPYC).", "Our DFT code, r²SCAN single point, 8 runs (7 atoms): from 8 s (216 k-points, light settings) to 18 s (192 k-points, spin-polarised, light settings) on 4 vCPUs, summing to 93 s.", "Our DFT code, r²SCAN single point, 5 runs: from 8 s (14 atoms, 120 k-points, spin-polarised, light settings) to 16 s (7 atoms, 480 k-points) on 16 vCPUs, summing to 64 s.", "Our DFT code, r²SCAN relaxation (7 atoms, 240 k-points, 5 steps): 19 s on 16 vCPUs (Intel Xeon).", "Our DFT code, r²SCAN single point with band energies (7 atoms, 240 k-points, bands at 347 k-points): 18 s on 16 vCPUs (Intel Xeon).", "Our DFT code, r²SCAN single point with density of states (7 atoms, 108 k-points, 864-point k-mesh for the density of states): 12 s on 16 vCPUs (Intel Xeon).", "Our DFT code, r²SCAN+SOC single point with density of states (7 atoms, 108 k-points, 864-point k-mesh for the density of states): 35 s on 16 vCPUs (Intel Xeon).", "Together these used 47 vCPU-minutes."]}}